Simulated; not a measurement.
{"formula": "MgNiGa4O8", "space_group": "R3m", "property": "electric field gradients and quadrupole couplings", "method": {"name": "r²SCAN+U (U = 2.4 eV on Ni)", "program": "our DFT code", "known_error": "In our tests on 74 crystals, none a known magnet or with a U, 83 quadrupole couplings lay typically 10% from the measured ones, but small ones can be far off, and in four salts with nearly degenerate d orbitals Fe's Mössbauer splittings were mostly 1.6 to 3 times too large."}, "notes": ["The gradients are for atoms at rest. Vzz is the tensor's principal value of largest size. A coupling is the size of eQVzz/h, for the isotope's tabulated quadrupole moment Q (Stone, IAEA, INDC(NDS)-0833, 2021). A site's number counts its element's sites in the structure's order.", "The gradient at Ni is less sure than the known error says. In our repeats of gradients over 0.3 × 10²¹ V/m² that passed our other checks, our DFT code's and VASP's sizes differed by over a quarter at 17 of 48 sites of Ni and 12 of 44 of Ir, against 4% of all others.", "The gradients are those of the magnetic state, whose order, uneven filling of the orbitals or slight distortion can give a site a gradient or an asymmetry that the structure's symmetry forbids. Where it makes a site's atoms differ, the largest is given. An NQR line leaves out the hyperfine field of that order, which would split it.", "The remaining notes are on the crystal's structure and ground state.", "In our tests on oxides of divalent Mn or Ni, the gap in r²SCAN with a U was mostly too narrow, by up to 1.8 eV.", "r²SCAN+U can choose the wrong magnetic order, or give one to a crystal that really has none."], "caution": "Some of these results are doubtful; see the notes after them.", "structure": {"cell": {"a": 5.879, "c": 14.365}, "sites": [["Mg", "3a", 0, 0, 0], ["Ni", "3a", 0, 0, 0.3761], ["Ga", "3a", 0, 0, 0.7567], ["Ga", "9b", 0.1628, 0.8372, 0.2121], ["O", "3a", 0, 0, 0.136], ["O", "3a", 0, 0, 0.6229], ["O", "9b", 0.1585, 0.8415, 0.4672], ["O", "9b", 0.1788, 0.8212, 0.9533]], "relaxed_in": "r²SCAN+U (U = 2.4 eV on Ni)", "starting_structure": "a calculated one from the Alexandria database"}, "values": {"sites": {"Mg": {"Vzz_1e21_V_per_m2": -0.032, "asymmetry": 0.0, "isotope": "25Mg", "quadrupole_coupling_size_MHz": 0.152, "highest_NQR_line_MHz": 0.046}, "Ni": {"Vzz_1e21_V_per_m2": -0.091, "asymmetry": 0.0, "isotope": "61Ni", "quadrupole_coupling_size_MHz": 0.356, "highest_NQR_line_MHz": 0.178}, "Ga1": {"Vzz_1e21_V_per_m2": 1.19, "asymmetry": 0.0, "Vzz_axis": "along c (towards a neighbouring O)", "isotope": "69Ga", "quadrupole_coupling_size_MHz": 4.91, "highest_NQR_line_MHz": 2.45}, "Ga2": {"Vzz_1e21_V_per_m2": 2.97, "asymmetry": 0.32, "Vzz_axis": "towards a neighbouring O", "isotope": "69Ga", "quadrupole_coupling_size_MHz": 12.3, "highest_NQR_line_MHz": 6.25}, "O1": {"Vzz_1e21_V_per_m2": -1.6, "asymmetry": 0.0, "isotope": "17O", "quadrupole_coupling_size_MHz": 0.993, "highest_NQR_line_MHz": 0.298}, "O2": {"Vzz_1e21_V_per_m2": 6.18, "asymmetry": 0.0, "isotope": "17O", "quadrupole_coupling_size_MHz": 3.83, "highest_NQR_line_MHz": 1.15}, "O3": {"Vzz_1e21_V_per_m2": 6.7, "asymmetry": 0.48, "isotope": "17O", "quadrupole_coupling_size_MHz": 4.15, "highest_NQR_line_MHz": 1.19}, "O4": {"Vzz_1e21_V_per_m2": 2.35, "asymmetry": 1.0, "isotope": "17O", "quadrupole_coupling_size_MHz": 1.45, "highest_NQR_line_MHz": 0.385}}}, "ground_state": {"method": "r²SCAN+U", "program": "our DFT code", "energy_above_hull_meV_per_atom": 30, "magnetic_order": "antiferromagnetic"}, "notes_on_the_results": {"notes": ["By Löwdin's projections, Ga1's p orbital along the axis of Vzz holds 0.41 electrons, and the two across it 0.41 each on average; Ga2's p orbital along the axis of Vzz holds 0.43 electrons, and the two across it 0.44 each on average. These counts move charge from anions to cations, so they compare only between sites with like neighbours, and to about 0.03 electron. In our tests an imbalance of under 0.2 electron followed the gradient poorly.", "Where the asymmetry is near 1, Vzz's sign and axis say little."]}, "run_times": {"this_property": ["Our DFT code, r²SCAN+U single point with electric field gradients (28 atoms, 200 k-points, spin-polarised): 40 s on 16 vCPUs (AMD EPYC).", "Our DFT code, r²SCAN+U single point (28 atoms, 200 k-points, spin-polarised): 56 s on 16 vCPUs (AMD EPYC).", "Together these used 26 vCPU-minutes."]}}